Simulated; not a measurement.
{"formula": "Fe3Sn2", "space_group": "R-3m", "property": "dilute substitutional solute", "of": {"solute": "As"}, "method": {"name": "r²SCAN supercell, relaxed in a fixed cell and corrected for its strain", "program": "dft", "known_error": "In pure non-magnetic metals, plain r²SCAN missed 22 measured heats of solution by 0.13 eV on average and up to 0.5, 32 changes of volume by 0.6 Å³ and up to 3.8, with transition metals' the worst, and 18 bindings with a vacancy by 0.07 eV and up to 0.2, and all three heats at saturation were 0.3 to 0.7 eV too high; no compound was checked; no magnet was checked in this functional."}, "notes": ["One atom of As took the place of one of Sn or Fe in a ferromagnetic supercell of 60 atoms that repeats every 10.5 Å, and the atoms were relaxed in the fixed cell. Each of three unlike sites was calculated.", "An element's sites are numbered in the order in which the structure lists them.", "The values leave out spin–orbit coupling.", "The remaining notes are on the crystal's structure and ground state.", "r²SCAN puts the magnetic metals Cr, Fe and Co too low in energy beside many of their compounds, so one that has been made can seem unstable, most of all where that element is among its competing phases. r²SCAN puts grey tin, the reference for Sn, about 0.1 eV per atom too far below white tin, the metal (against the real difference in Mehl et al., arXiv:2010.07168). So a metal's formation energy can be about 0.1 eV too high for each Sn atom, as our fit to measured intermetallics also finds, with a wide scatter. That changes its energy above the hull only where elemental Sn is a competing phase.", "r²SCAN can give a metal moments that are too large, or that the real one lacks, and can choose the wrong order."], "caution": "The crystal's structure or ground state is in some doubt; see the notes after the results.", "structure": {"cell": {"a": 5.333, "c": 20.008}, "sites": [["Fe", "18h", 0.1596, 0.8404, 0.4468], ["Sn", "6c", 0, 0, 0.1047], ["Sn", "6c", 0, 0, 0.3303]], "relaxed_in": "r²SCAN", "starting_structure": "a calculated one from the Materials Project"}, "values": {"replaces": "Sn", "site": ["Sn", "6c", 0, 0, 0.1047], "heat_of_solution_from_its_element_eV": -0.4, "chemical_potential_of_the_replaced_atom_for_that_heat_from_its_element_eV": 0.0, "heat_of_solution_at_saturation_eV": 0.03, "change_of_volume_Å3_per_solute_atom": -5.4}, "ground_state": {"method": "r²SCAN", "program": "dft", "energy_above_hull_meV_per_atom": 70, "magnetic_order": "ferromagnetic"}, "notes_on_the_results": {"notes": ["Its heat of solution on Sn1 is −0.40 eV, counted from black As (space group Cmce, not its usual form), so dissolving it gives off heat. By these energies the host lies above a mixture of other phases, and so can't grow in equilibrium. The conditions that those would set stand in for its growth, with a chemical potential, counted from the element at 0 K, of 0.00 eV for Sn. The heat would be 0.06 eV on Sn2 and 1.40 eV on Fe. At saturation the heat on Sn1 is 0.03 eV, with chemical potentials, counted from the elements at 0 K, of −0.44 eV for As and 0.00 eV for Sn, in equilibrium with elemental Fe, elemental Sn and solid Fe₁₄As from our own calculations. That heat depends on how stable solid Fe₁₄As really is, for which only a predicted structure was used. The higher the heat at saturation, the less dissolves. The host lies 70 meV per atom above its competing phases of other formulas, and is taken as level with them for the chemical potentials, which is a convention: setting them by the host and some of those phases could move a heat by many times that much.", "With the As on Sn1, relaxing moves the nearest atoms: 9 Fe by 0.04 Å inwards on average. The As ends 0.27 Å off the site, and as nearest neighbours has 9 Fe at 2.61 Å. By the cell's stress and the host's bulk modulus, each atom of As would shrink the crystal by 5.4 Å³, or 33% of a mean atom's volume. The As has next to no moment. It changes the crystal's net moment by +0.63 μB.", "On Sn2 the As would change the volume by −4.2 Å³, and has 6 Fe at 2.60 to 2.70 Å and 3 Sn at 3.09 Å. On Fe it would change the volume by +6.1 Å³, and has 6 Fe at 2.43 to 2.72 Å and 5 Sn at 2.84 to 3.12 Å.", "No site between the atoms was calculated. Each cell was relaxed again after the As had been pushed 0.3 Å off its place, so that no symmetry could hold it. That gained no more than 0.02 eV. A lower form may still have been missed. Zero-point motion and the entropy of vibrations are left out.", "The remaining notes are on the crystal's structure and ground state.", "Learned potentials relaxed some other structures of this formula and put them higher, and DFT didn't calculate them, so one may still be lower."]}, "run_times": {"this_property": ["Choice of a supercell: 2 s on 16 vCPUs (AMD EPYC).", "r²SCAN single point (10 atoms, 1,080 k-points, spin-polarised): 2.3 min on 16 vCPUs (AMD EPYC).", "r²SCAN single point, 5 runs (spin-polarised): from 97 s (10 atoms, 1,080 k-points) to 17 min (60 atoms, 180 k-points) on 16 vCPUs (AMD EPYC), summing to 50 min.", "r²SCAN relaxation in a fixed cell, 9 runs (60 atoms, 3×3×3 k-mesh, spin-polarised): from 4.1 min (4 steps) to 5.7 min (6 steps) on 16 vCPUs (AMD EPYC), summing to 42 min.", "Together these used 25 vCPU-hours.", "Its runs, timed or not, include those on the perfect crystal, but not any shared ones behind its elements' energies and its competing phases."]}}